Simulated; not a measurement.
{"series": "Core levels after adsorption of Sn(NMe2)4 on hydroxylated amorphous oxides", "what_changes": "the oxide", "about": "These values are gathered from the members' own records, and the series may have further members that aren't given here. A pair of members is compared in the methods that have both. The methods disagree on it if two put it in opposite orders, each by more than any stated margin, and it's otherwise too close to tell if one is within that margin. Signs are counted likewise. A percentage is null where the mean size is within the margin. Agreement between methods doesn't show that they're right.", "quantities": [{"quantity": "Sn 3d5/2 binding energy from the clean face's vacuum level, in eV", "methods_and_checks": ["Plane-wave PAW DFT in VASP 6.6.1, as the difference of total energies with and without a core hole, corrected on a surface for the hole's periodic images. Each functional takes the same structure, which r²SCAN+rVV10 in our DFT code relaxed, mostly from a learned potential's proposal. Each element's binding energies are tied to one measured line, so the functionals' agreement on their size shows little, and it's their changes between members that test them. The runs have a frozen core, and on our test molecules r²SCAN's 2p shifts of Al, Si, P and S were on average 6 to 7% larger than all-electron PySCF's, by up to 0.6 eV, and some metals' were off by as large a share or more. A small shift whose initial- and final-state parts nearly cancel can be off by a larger one. A member with unlike atoms of an element gives the sort that its note names. Unless the quantity names an element, that atom can be of another element from one member to the next, as the one that binds comes first. Outside metals each face has its own zero, its vacuum level, so a change of binding energy between faces includes that of their potentials, and spectra wouldn't show it as it stands. Members can differ in their site and coverage, and their own records have the known errors."], "members": [{"member": "amorphous SiO₂ with 4.1 OH per nm²", "note": "3d5/2 of Sn in Sn(NMe2)4 (which has no bond to the surface), bonded to 4 N; its sort is unchecked against measurements", "r²SCAN": 492.4, "HSE06": 492.51, "PBEsol": 492.2}, {"member": "amorphous InGaZnO₄ with 6.9 OH per nm²", "note": "3d5/2 of Sn in Sn(NMe2)4, bonded to 4 N, and to O of the surface; its sort is unchecked against measurements", "r²SCAN": 491.83, "HSE06": 492.0, "PBEsol": 491.54}, {"member": "amorphous HfO₂ with 6.7 OH per nm²", "note": "3d5/2 of Sn in Sn(NMe2)4, bonded to 4 N, and to O of the surface; its sort is unchecked against measurements", "r²SCAN": 491.07, "HSE06": 491.23, "PBEsol": 490.84}], "agreement": {"margin": 0.1, "all methods": {"on_each_member's_sign": {"agree": 3, "disagree": 0}, "on_each_pair's_order": {"agree": 3, "disagree": 0}}, "HSE06 against r²SCAN": {"on_each_member's_sign": {"agree": 3, "disagree": 0}, "on_each_pair's_order": {"agree": 3, "disagree": 0}, "mean_difference": 0.147, "mean_absolute_difference_as_percent_of_the_mean_size": 0.0, "mean_absolute_difference_in_changes_between_members_as_percent_of_their_mean_size": 4.5}, "PBEsol against r²SCAN": {"on_each_member's_sign": {"agree": 3, "disagree": 0}, "on_each_pair's_order": {"agree": 3, "disagree": 0}, "mean_difference": -0.24, "mean_absolute_difference_as_percent_of_the_mean_size": 0.0, "mean_absolute_difference_in_changes_between_members_as_percent_of_their_mean_size": 6.8}}}, {"quantity": "shift from free Sn(NMe2)4's Sn bonded to 4 N, in eV", "methods_and_checks": ["Plane-wave PAW DFT in VASP 6.6.1, as the difference of total energies with and without a core hole, corrected on a surface for the hole's periodic images. Each functional takes the same structure, which r²SCAN+rVV10 in our DFT code relaxed, mostly from a learned potential's proposal. Each element's binding energies are tied to one measured line, so the functionals' agreement on their size shows little, and it's their changes between members that test them. The runs have a frozen core, and on our test molecules r²SCAN's 2p shifts of Al, Si, P and S were on average 6 to 7% larger than all-electron PySCF's, by up to 0.6 eV, and some metals' were off by as large a share or more. A small shift whose initial- and final-state parts nearly cancel can be off by a larger one. A member with unlike atoms of an element gives the sort that its note names. Unless the quantity names an element, that atom can be of another element from one member to the next, as the one that binds comes first. Outside metals each face has its own zero, its vacuum level, so a change of binding energy between faces includes that of their potentials, and spectra wouldn't show it as it stands. Members can differ in their site and coverage, and their own records have the known errors."], "members": [{"member": "amorphous SiO₂ with 4.1 OH per nm²", "note": "3d5/2 of Sn in Sn(NMe2)4 (which has no bond to the surface), bonded to 4 N; counted from free Sn(NMe2)4's Sn bonded to 4 N; its sort is unchecked against measurements", "r²SCAN": 0.92, "HSE06": 0.93, "PBEsol": 0.87}, {"member": "amorphous InGaZnO₄ with 6.9 OH per nm²", "note": "3d5/2 of Sn in Sn(NMe2)4, bonded to 4 N, and to O of the surface; counted from free Sn(NMe2)4's Sn bonded to 4 N; its sort is unchecked against measurements", "r²SCAN": 0.36, "HSE06": 0.42, "PBEsol": 0.21}, {"member": "amorphous HfO₂ with 6.7 OH per nm²", "note": "3d5/2 of Sn in Sn(NMe2)4, bonded to 4 N, and to O of the surface; counted from free Sn(NMe2)4's Sn bonded to 4 N; its sort is unchecked against measurements", "r²SCAN": -0.41, "HSE06": -0.35, "PBEsol": -0.49}], "agreement": {"margin": 0.1, "all methods": {"on_each_member's_sign": {"agree": 3, "disagree": 0}, "on_each_pair's_order": {"agree": 3, "disagree": 0}}, "HSE06 against r²SCAN": {"on_each_member's_sign": {"agree": 3, "disagree": 0}, "on_each_pair's_order": {"agree": 3, "disagree": 0}, "mean_difference": 0.0433, "mean_absolute_difference_as_percent_of_the_mean_size": 7.7, "mean_absolute_difference_in_changes_between_members_as_percent_of_their_mean_size": 3.8}, "PBEsol against r²SCAN": {"on_each_member's_sign": {"agree": 3, "disagree": 0}, "on_each_pair's_order": {"agree": 3, "disagree": 0}, "mean_difference": -0.0933, "mean_absolute_difference_as_percent_of_the_mean_size": 16.6, "mean_absolute_difference_in_changes_between_members_as_percent_of_their_mean_size": 7.5}}}, {"quantity": "N 1s binding energy from the clean face's vacuum level, in eV", "methods_and_checks": ["Plane-wave PAW DFT in VASP 6.6.1, as the difference of total energies with and without a core hole, corrected on a surface for the hole's periodic images. Each functional takes the same structure, which r²SCAN+rVV10 in our DFT code relaxed, mostly from a learned potential's proposal. Each element's binding energies are tied to one measured line, so the functionals' agreement on their size shows little, and it's their changes between members that test them. The runs have a frozen core, and on our test molecules r²SCAN's 2p shifts of Al, Si, P and S were on average 6 to 7% larger than all-electron PySCF's, by up to 0.6 eV, and some metals' were off by as large a share or more. A small shift whose initial- and final-state parts nearly cancel can be off by a larger one. A member with unlike atoms of an element gives the sort that its note names. Unless the quantity names an element, that atom can be of another element from one member to the next, as the one that binds comes first. Outside metals each face has its own zero, its vacuum level, so a change of binding energy between faces includes that of their potentials, and spectra wouldn't show it as it stands. Members can differ in their site and coverage, and their own records have the known errors."], "members": [{"member": "amorphous SiO₂ with 4.1 OH per nm²", "note": "1s of N in Sn(NMe2)4 (which has no bond to the surface), bonded to 2 C and Sn; the mean of 3 at 404.08 and 1 at 404.73 in r²SCAN; its sort is unchecked against measurements", "r²SCAN": 404.24, "HSE06": 404.32, "PBEsol": 404.37}, {"member": "amorphous InGaZnO₄ with 6.9 OH per nm²", "note": "1s of N in Sn(NMe2)4, bonded to 2 C and Sn, and to Ga of the surface; its sort is unchecked against measurements", "r²SCAN": 403.8, "HSE06": 403.94, "PBEsol": 403.86}, {"member": "amorphous HfO₂ with 6.7 OH per nm²", "note": "1s of N in Sn(NMe2)4, bonded to 2 C and Sn, and to Hf of the surface; its sort is unchecked against measurements", "r²SCAN": 403.24, "HSE06": 403.38, "PBEsol": 403.34}], "agreement": {"margin": 0.1, "all methods": {"on_each_member's_sign": {"agree": 3, "disagree": 0}, "on_each_pair's_order": {"agree": 3, "disagree": 0}}, "HSE06 against r²SCAN": {"on_each_member's_sign": {"agree": 3, "disagree": 0}, "on_each_pair's_order": {"agree": 3, "disagree": 0}, "mean_difference": 0.12, "mean_absolute_difference_as_percent_of_the_mean_size": 0.0, "mean_absolute_difference_in_changes_between_members_as_percent_of_their_mean_size": 6.0}, "PBEsol against r²SCAN": {"on_each_member's_sign": {"agree": 3, "disagree": 0}, "on_each_pair's_order": {"agree": 3, "disagree": 0}, "mean_difference": 0.0967, "mean_absolute_difference_as_percent_of_the_mean_size": 0.0, "mean_absolute_difference_in_changes_between_members_as_percent_of_their_mean_size": 7.0}}}, {"quantity": "shift from free Sn(NMe2)4's N bonded to 2 C and Sn, in eV", "methods_and_checks": ["Plane-wave PAW DFT in VASP 6.6.1, as the difference of total energies with and without a core hole, corrected on a surface for the hole's periodic images. Each functional takes the same structure, which r²SCAN+rVV10 in our DFT code relaxed, mostly from a learned potential's proposal. Each element's binding energies are tied to one measured line, so the functionals' agreement on their size shows little, and it's their changes between members that test them. The runs have a frozen core, and on our test molecules r²SCAN's 2p shifts of Al, Si, P and S were on average 6 to 7% larger than all-electron PySCF's, by up to 0.6 eV, and some metals' were off by as large a share or more. A small shift whose initial- and final-state parts nearly cancel can be off by a larger one. A member with unlike atoms of an element gives the sort that its note names. Unless the quantity names an element, that atom can be of another element from one member to the next, as the one that binds comes first. Outside metals each face has its own zero, its vacuum level, so a change of binding energy between faces includes that of their potentials, and spectra wouldn't show it as it stands. Members can differ in their site and coverage, and their own records have the known errors."], "members": [{"member": "amorphous SiO₂ with 4.1 OH per nm²", "note": "1s of N in Sn(NMe2)4 (which has no bond to the surface), bonded to 2 C and Sn; the mean of 3 at 0.70 and 1 at 1.35 in r²SCAN; counted from free Sn(NMe2)4's N bonded to 2 C and Sn; its sort is unchecked against measurements", "r²SCAN": 0.87, "HSE06": 0.87, "PBEsol": 0.82}, {"member": "amorphous InGaZnO₄ with 6.9 OH per nm²", "note": "1s of N in Sn(NMe2)4, bonded to 2 C and Sn, and to Ga of the surface; counted from free Sn(NMe2)4's N bonded to 2 C and Sn; its sort is unchecked against measurements", "r²SCAN": 0.42, "HSE06": 0.5, "PBEsol": 0.32}, {"member": "amorphous HfO₂ with 6.7 OH per nm²", "note": "1s of N in Sn(NMe2)4, bonded to 2 C and Sn, and to Hf of the surface; counted from free Sn(NMe2)4's N bonded to 2 C and Sn; its sort is unchecked against measurements", "r²SCAN": -0.14, "HSE06": -0.06, "PBEsol": -0.21}], "agreement": {"margin": 0.1, "all methods": {"on_each_member's_sign": {"agree": 2, "disagree": 0, "too_close_to_tell": 1}, "on_each_pair's_order": {"agree": 3, "disagree": 0}}, "HSE06 against r²SCAN": {"on_each_member's_sign": {"agree": 2, "disagree": 0, "too_close_to_tell": 1}, "on_each_pair's_order": {"agree": 3, "disagree": 0}, "mean_difference": 0.0533, "mean_absolute_difference_as_percent_of_the_mean_size": 11.2, "mean_absolute_difference_in_changes_between_members_as_percent_of_their_mean_size": 7.9}, "PBEsol against r²SCAN": {"on_each_member's_sign": {"agree": 3, "disagree": 0}, "on_each_pair's_order": {"agree": 3, "disagree": 0}, "mean_difference": -0.0733, "mean_absolute_difference_as_percent_of_the_mean_size": 15.4, "mean_absolute_difference_in_changes_between_members_as_percent_of_their_mean_size": 5.0}}}, {"quantity": "C 1s binding energy from the clean face's vacuum level, in eV", "methods_and_checks": ["Plane-wave PAW DFT in VASP 6.6.1, as the difference of total energies with and without a core hole, corrected on a surface for the hole's periodic images. Each functional takes the same structure, which r²SCAN+rVV10 in our DFT code relaxed, mostly from a learned potential's proposal. Each element's binding energies are tied to one measured line, so the functionals' agreement on their size shows little, and it's their changes between members that test them. The runs have a frozen core, and on our test molecules r²SCAN's 2p shifts of Al, Si, P and S were on average 6 to 7% larger than all-electron PySCF's, by up to 0.6 eV, and some metals' were off by as large a share or more. A small shift whose initial- and final-state parts nearly cancel can be off by a larger one. A member with unlike atoms of an element gives the sort that its note names. Unless the quantity names an element, that atom can be of another element from one member to the next, as the one that binds comes first. Outside metals each face has its own zero, its vacuum level, so a change of binding energy between faces includes that of their potentials, and spectra wouldn't show it as it stands. Members can differ in their site and coverage, and their own records have the known errors."], "members": [{"member": "amorphous SiO₂ with 4.1 OH per nm²", "note": "1s of C in Sn(NMe2)4 (which has no bond to the surface), bonded to 3 H and N; its sort is unchecked against measurements", "r²SCAN": 291.55, "HSE06": 291.57, "PBEsol": 291.49}, {"member": "amorphous InGaZnO₄ with 6.9 OH per nm²", "note": "1s of C in Sn(NMe2)4, bonded to 3 H and N; its sort is unchecked against measurements", "r²SCAN": 290.56, "HSE06": 290.64, "PBEsol": 290.43}, {"member": "amorphous HfO₂ with 6.7 OH per nm²", "note": "1s of C in Sn(NMe2)4, bonded to 3 H and N; its sort is unchecked against measurements", "r²SCAN": 290.44, "HSE06": 290.52, "PBEsol": 290.39}], "agreement": {"margin": 0.1, "all methods": {"on_each_member's_sign": {"agree": 3, "disagree": 0}, "on_each_pair's_order": {"agree": 2, "disagree": 0, "too_close_to_tell": 1}}, "HSE06 against r²SCAN": {"on_each_member's_sign": {"agree": 3, "disagree": 0}, "on_each_pair's_order": {"agree": 3, "disagree": 0}, "mean_difference": 0.06, "mean_absolute_difference_as_percent_of_the_mean_size": 0.0, "mean_absolute_difference_in_changes_between_members_as_percent_of_their_mean_size": 5.4}, "PBEsol against r²SCAN": {"on_each_member's_sign": {"agree": 3, "disagree": 0}, "on_each_pair's_order": {"agree": 2, "disagree": 0, "too_close_to_tell": 1}, "mean_difference": -0.08, "mean_absolute_difference_as_percent_of_the_mean_size": 0.0, "mean_absolute_difference_in_changes_between_members_as_percent_of_their_mean_size": 7.2}}}, {"quantity": "shift from free Sn(NMe2)4's C bonded to 3 H and N, in eV", "methods_and_checks": ["Plane-wave PAW DFT in VASP 6.6.1, as the difference of total energies with and without a core hole, corrected on a surface for the hole's periodic images. Each functional takes the same structure, which r²SCAN+rVV10 in our DFT code relaxed, mostly from a learned potential's proposal. Each element's binding energies are tied to one measured line, so the functionals' agreement on their size shows little, and it's their changes between members that test them. The runs have a frozen core, and on our test molecules r²SCAN's 2p shifts of Al, Si, P and S were on average 6 to 7% larger than all-electron PySCF's, by up to 0.6 eV, and some metals' were off by as large a share or more. A small shift whose initial- and final-state parts nearly cancel can be off by a larger one. A member with unlike atoms of an element gives the sort that its note names. Unless the quantity names an element, that atom can be of another element from one member to the next, as the one that binds comes first. Outside metals each face has its own zero, its vacuum level, so a change of binding energy between faces includes that of their potentials, and spectra wouldn't show it as it stands. Members can differ in their site and coverage, and their own records have the known errors."], "members": [{"member": "amorphous SiO₂ with 4.1 OH per nm²", "note": "1s of C in Sn(NMe2)4 (which has no bond to the surface), bonded to 3 H and N; counted from free Sn(NMe2)4's C bonded to 3 H and N; its sort is unchecked against measurements", "r²SCAN": 0.58, "HSE06": 0.59, "PBEsol": 0.55}, {"member": "amorphous InGaZnO₄ with 6.9 OH per nm²", "note": "1s of C in Sn(NMe2)4, bonded to 3 H and N; counted from free Sn(NMe2)4's C bonded to 3 H and N; its sort is unchecked against measurements", "r²SCAN": -0.41, "HSE06": -0.35, "PBEsol": -0.52}, {"member": "amorphous HfO₂ with 6.7 OH per nm²", "note": "1s of C in Sn(NMe2)4, bonded to 3 H and N; counted from free Sn(NMe2)4's C bonded to 3 H and N; its sort is unchecked against measurements", "r²SCAN": -0.52, "HSE06": -0.46, "PBEsol": -0.55}], "agreement": {"margin": 0.1, "all methods": {"on_each_member's_sign": {"agree": 3, "disagree": 0}, "on_each_pair's_order": {"agree": 2, "disagree": 0, "too_close_to_tell": 1}}, "HSE06 against r²SCAN": {"on_each_member's_sign": {"agree": 3, "disagree": 0}, "on_each_pair's_order": {"agree": 3, "disagree": 0}, "mean_difference": 0.0433, "mean_absolute_difference_as_percent_of_the_mean_size": 8.6, "mean_absolute_difference_in_changes_between_members_as_percent_of_their_mean_size": 4.5}, "PBEsol against r²SCAN": {"on_each_member's_sign": {"agree": 3, "disagree": 0}, "on_each_pair's_order": {"agree": 2, "disagree": 0, "too_close_to_tell": 1}, "mean_difference": -0.0567, "mean_absolute_difference_as_percent_of_the_mean_size": 11.3, "mean_absolute_difference_in_changes_between_members_as_percent_of_their_mean_size": 7.3}}}, {"quantity": "shift from the substrate's own line, of a surface atom that the species has changed, in eV", "methods_and_checks": ["Plane-wave PAW DFT in VASP 6.6.1, as the difference of total energies with and without a core hole, corrected on a surface for the hole's periodic images. Each functional takes the same structure, which r²SCAN+rVV10 in our DFT code relaxed, mostly from a learned potential's proposal. Each element's binding energies are tied to one measured line, so the functionals' agreement on their size shows little, and it's their changes between members that test them. The runs have a frozen core, and on our test molecules r²SCAN's 2p shifts of Al, Si, P and S were on average 6 to 7% larger than all-electron PySCF's, by up to 0.6 eV, and some metals' were off by as large a share or more. A small shift whose initial- and final-state parts nearly cancel can be off by a larger one. A member with unlike atoms of an element gives the sort that its note names. Unless the quantity names an element, that atom can be of another element from one member to the next, as the one that binds comes first. Outside metals each face has its own zero, its vacuum level, so a change of binding energy between faces includes that of their potentials, and spectra wouldn't show it as it stands. Members can differ in their site and coverage, and their own records have the known errors."], "members": [{"member": "amorphous InGaZnO₄ with 6.9 OH per nm²", "note": "1s of surface O bonded to H and Ga, and to Sn of the species; its sort is unchecked against measurements", "r²SCAN": 1.94, "HSE06": 1.95, "PBEsol": 1.75}, {"member": "amorphous HfO₂ with 6.7 OH per nm²", "note": "4f7/2 of surface Hf bonded to 6 O, and to N of the species; its sort is unchecked against measurements", "r²SCAN": 0.56, "HSE06": 0.63, "PBEsol": 0.48}], "agreement": {"margin": 0.1, "all methods": {"on_each_member's_sign": {"agree": 2, "disagree": 0}, "on_each_pair's_order": {"agree": 1, "disagree": 0}}, "HSE06 against r²SCAN": {"on_each_member's_sign": {"agree": 2, "disagree": 0}, "on_each_pair's_order": {"agree": 1, "disagree": 0}, "mean_difference": 0.04, "mean_absolute_difference_as_percent_of_the_mean_size": 3.2, "mean_absolute_difference_in_changes_between_members_as_percent_of_their_mean_size": 4.3}, "PBEsol against r²SCAN": {"on_each_member's_sign": {"agree": 2, "disagree": 0}, "on_each_pair's_order": {"agree": 1, "disagree": 0}, "mean_difference": -0.135, "mean_absolute_difference_as_percent_of_the_mean_size": 10.8, "mean_absolute_difference_in_changes_between_members_as_percent_of_their_mean_size": 8.0}}}]}